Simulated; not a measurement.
{"reaction": "[MoO(OH)₃(H₂O)] + HF ⇌ [MoOF(OH)₂(H₂O)₂]", "what": "Exchange of hydroxide, oxide or water for HF, to give Mo(V) with 1 × fluoride, at a net charge of 0", "ligand": {"name": "fluoride", "as_a_neutral_molecule": "HF", "SMILES_without_its_movable_protons,_and_with_its_donors_numbered": "[F-:1]"}, "about": "An equilibrium in water at 25 °C and infinite dilution, of the sort that decides what wet etches, cleans and polishes dissolve and keep in solution. A complex here has one central atom, and is given in its lowest form found, with whatever number of bound waters that has. Ions and ligands are crossed to fill series, so many of these species would really precipitate, polymerise or react further, or form too slowly to be seen, and none of that is considered.", "series": ["Exchange of hydroxide, oxide or water for HF, to give M(V) with 1 × fluoride, at a net charge of 0", "Exchange of hydroxide, oxide or water for L, with a charge of 0, to give Mo(V) with 1 × L, at a net charge of 0", "Exchange of hydroxide, oxide or water for HF, to give Mo(V) with n × fluoride, at a net charge of 0", "Exchange of hydroxide, oxide or water for HF, to give Mo(V) with 1 × fluoride, at a net charge of q"], "method": {"solvent": "There are two models of the water, both inside a continuum. The fuller one gives each solute 12 explicit outer waters, beyond any that are bound to its centre. The other has no outer waters. The continuum has no hydrogen bonds, and hydrates small or highly charged ions too weakly, so without outer waters a reaction that neutralises charge is often too favourable by many powers of ten.", "structures": "The learned potential OrbMol-v2, with a cheap continuum and corrections from DFT, searched the number of bound waters, the donors, the protons' places, the shape and the conformation. The lowest forms were then relaxed in B3LYP-D4 by PySCF, in C-PCM water with SMD's radii, with def2-SVP on H to F, def2-TZVP on heavier atoms (less the main groups' f functions), and diffuse functions on N, chalcogens and halogens. They were ranked by their free energy in ωB97M-V, the main method, less 8 kJ/mol for each bound water, which is our estimate of its gain from outer waters. The lowest was given outer waters, as were any close second and any likely form with one or two more bound waters, which may last only among outer ones. The lowest of those was then taken, by that method and the potential's vibrations, or by DFT's own where those were in doubt. It's used in every method. The model with no outer waters uses the form from which that cluster was begun, which needn't be its own lowest. Except under its clusters, a species is described below as it is with no outer waters.", "outer_waters": "The learned potential searched about 250 arrangements of the outer waters on that form, and B3LYP-D4 relaxed the whole of the likeliest cluster in which the solute keeps its protons and ligands. Its vibrations are from one-sided differences of DFT's forces, less the potential's estimate of their anharmonic error. A solute X has the chemical potential of X(H₂O)₁₂, less that of (H₂O)₁₂ at a twelfth of the liquid's concentration. One minimum so stands for the liquid's many arrangements. Bound waters may come off as it relaxes, which leaves more than 12 outer ones, and those further ones are subtracted at water's own chemical potential. The solute's conformation isn't searched again among the waters, so it may keep an inner hydrogen bond that they would really open. A free ligand, or an ion with only water's ligands, usually has the mean of two or three independent searches. Any CCSD(T) value with outer waters is ωB97M-V's, plus what CCSD(T) changes in the reaction without them, in which each proton is for this counted as H₃O⁺ less H₂O. There is none if a species has another form among the waters.", "free_energies": "All methods share the terms for nuclear motion: a rigid rotor with B3LYP-D4's unscaled harmonic vibrations, from differences of its forces, with Grimme's free-rotor entropy for modes under about 100 cm⁻¹. Small imaginary wavenumbers, which waters' nearly free turns often give, count as real. The terms include the spin's multiplicity and the symmetry number, which for a complex and its clusters is that of its donors on the nearest ideal polyhedron, halved if it's chiral and its ligand isn't. A linear complex has the whole molecule's, if that is larger. Other forms, conformers and orbital degeneracy aren't counted. Solutes are at 1 mol/L, and water is the pure liquid.", "stand_ins": "So it searched again, with a closed-shell element standing in for the centre, for the outer waters of [MoO(OH)₃(H₂O)], and for the outer waters of [MoOF(OH)₂(H₂O)₂]. DFT relaxed both results with the real element, and the second was taken if it was clearly lower or a new form.", "energies": "Final energies are single points by PySCF, in the def2-TZVPD basis with density fitting, in SMD's continuum of water at 25 °C, with SMD18's radii for Br and I and at least 2 Å for each metal. Elements past Kr have def2's scalar-relativistic core potentials, and there is no other relativity, no spin–orbit coupling and no counterpoise correction. The second continuum is C-PCM, with 1.2 times the van der Waals radii (1.32 Å for H, and at least 2.4 Å for metals) and no surface tensions. The values in a vacuum are on the same structures. There most ions with two or more negative charges don't bind their last electrons, which only the basis holds in. Open shells are unrestricted. Several fillings of the centre's open shell were tried where its levels lie close.", "water": "With outer waters, a water molecule's chemical potential is the step from (H₂O)₁₂ to (H₂O)₁₃, by the means of about 16 searches of each. Without them, it's that of one molecule in the continuum, at 55.34 mol/L.", "properties": "Charges, spins and Wiberg's bond orders are of ωB97M-V's orbitals in SMD, in intrinsic atomic orbitals that are built on the free atoms' Hartree–Fock orbitals. The frontier levels are that calculation's too, where the lowest empty one is often a diffuse state, and the dipole is about the centre of mass.", "tests": "Of 464 species that were searched again with twice the starts, 13 came out over 14 kJ/mol lower with outer waters, which is 2.5 powers of ten in a constant, and 13 as much higher. The largest fall was 25 kJ/mol. Of 925 searches of outer waters on ions that had several, 1 ended over 25 kJ/mol above their middle one, or the lower of two. Such a stray is left out, but wouldn't be noticed in a complex with a ligand, which nearly always has only one. In 189 reactions with no outer waters, ωB97M-V/def2-QZVPPD was 2.9 kJ/mol from the main method on average (4.2% of their free energies' mean size). In 189 reactions with no outer waters, ωB97M-V by Psi4 was 0.9 kJ/mol from the main method on average (1.3% of their free energies' mean size).", "runs": "The runs below include those on rival forms, whose warnings needn't apply to the forms that are used."}, "results": [{"model": "with 12 outer waters", "equation": "[MoO(OH)₃(H₂O)] + HF ⇌ [MoOF(OH)₂(H₂O)₂]", "known_error": "We found too few measured constants of this sort to check it. As a rough guide, this is the check of our binding constants. Against 553 binding constants that were measured, or follow from measured constants, ωB97M-V's values with 12 outer waters were 2.5 powers of ten off on average (50% of their mean size), with a mean error of +1.8.", "scatter": "Independent searches of one solute's outer waters scatter by about 6 kJ/mol, which here is a standard deviation of about 1.4 in the value.", "log₁₀ K of exchange": {"ωB97M-V": 5.7, "PBE0-D3(BJ)": 3.2, "r²SCAN-D4": 3.9}, "agreement": "The 3 methods agree in sign, and span 2.5, or 44% of ωB97M-V's value. They share the structures and the model of the water, whose errors aren't in that spread."}, {"model": "with no outer waters", "equation": "[MoO(OH)₃(H₂O)] + HF ⇌ [MoOF(OH)₂(H₂O)₂]", "known_error": "We found too few measured constants of this sort to check it. As a rough guide, this is the check of our binding constants. Against 553 binding constants that were measured, or follow from measured constants, ωB97M-V's values with no outer waters were 9.3 powers of ten off on average (185% of their mean size), with a mean error of +9.3.", "log₁₀ K of exchange": {"ωB97M-V": 6.2, "PBE0-D3(BJ)": 4.8, "r²SCAN-D4": 6.5, "LC-ωPBE-D3(BJ)": 6.0}, "agreement": "The 4 methods agree in sign, and span 1.7, or 27% of ωB97M-V's value. They share the structures and the model of the water, whose errors aren't in that spread.", "in_another_continuum": {"ωB97M-V in C-PCM": 6.6}}], "free_energy's_parts_kJ_per_mol": {"ωB97M-V energy in a vacuum": -41.9, "ωB97M-V SMD solvation": -28.8, "B3LYP-D4 nuclear motion, with spin and symmetry": 35.4, "total with no outer waters": -35.2, "ωB97M-V change to the model with outer waters": 2.4, "total with 12 outer waters": -32.8}, "species": [{"species": "[MoO(OH)₃(H₂O)]", "spin": "doublet", "spins_tried": ["doublet"], "ωB97M-V_⟨S²⟩": 0.755, "coordination_number": 5, "shape": "distorted trigonal bipyramidal", "opposite_each_other": ["H₂O and OH"], "bonds_to_the_centre": [{"donor": "O", "B3LYP-D4_lengths_Å": [1.694], "ωB97M-V_bond_orders": [1.79]}, {"donor": "OH", "B3LYP-D4_lengths_Å": [1.934, 1.94, 1.941], "ωB97M-V_bond_orders": [0.76, 0.72, 0.72]}, {"donor": "H₂O", "B3LYP-D4_lengths_Å": [2.186], "ωB97M-V_bond_orders": [0.29]}], "ωB97M-V_charges_e": {"Mo": 1.84, "OH, on average": -0.47, "O": -0.63, "H₂O": 0.2}, "ωB97M-V_spin_on_the_centre": 0.99, "most_positive_proton": {"on": "O", "ωB97M-V_charge_e": 0.447, "B3LYP-D4_bond_length_Å": 0.973}, "ωB97M-V_levels_eV": {"highest filled": -9.042, "lowest empty": 0.038}, "ωB97M-V_dipole_D": 5.9, "ωB97M-V_SMD_solvation_energy_kJ_per_mol": -112.2, "B3LYP-D4_zero_point_energy_kJ_per_mol": 178.0, "symmetry_number": 1, "searched": {"relaxations by the learned potential": 264, "constitutions ranked by DFT": 15, "forms that DFT began to relax": 6}, "other_forms": [{"form": "[MoO(OH)₃(H₂O)₂]", "spin": "doublet", "shape": "octahedral", "donors": {"O": 1, "OH": 3, "H₂O": 2}, "free_energy_above_it_with_no_outer_waters_kJ_per_mol": {"ωB97M-V": 12.3, "PBE0-D3(BJ)": 17.5, "r²SCAN-D4": 11.6, "LC-ωPBE-D3(BJ)": 15.5}}], "forms_compared_with_outer_waters": {"about": "Each is from its own search, and as DFT left it. Their free energies are by ωB97M-V and the learned potential's vibrations, and are unsure by about 10 kJ/mol. ", "forms": [{"form": "[MoO(OH)₃(H₂O)]", "spin": "doublet", "shape": "trigonal bipyramidal", "donors": {"OH": 3, "O": 1, "H₂O": 1}, "free_energy_kJ_per_mol": 0}, {"form": "[MoO(OH)₃(H₂O)₂]", "spin": "doublet", "shape": "octahedral", "donors": {"O": 1, "OH": 3, "H₂O": 2}, "free_energy_kJ_per_mol": 7}]}, "its_clusters_with_outer_waters": [{"hydrogen_bonds_given_to_the_outer_waters": 5, "hydrogen_bonds_taken_from_them": 6, "ωB97M-V_charge_on_them_e": 0.0, "B3LYP-D4_bonds_to_the_centre_Å": {"O": [1.686], "OH": [1.956, 1.964, 1.967], "H₂O": [2.107]}, "ωB97M-V_chemical_potential_less_that_with_no_outer_waters_kJ_per_mol": -11.5}, {"hydrogen_bonds_given_to_the_outer_waters": 5, "hydrogen_bonds_taken_from_them": 5, "ωB97M-V_charge_on_them_e": 0.06, "B3LYP-D4_bonds_to_the_centre_Å": {"O": [1.688], "OH": [1.952, 1.966, 1.971], "H₂O": [2.087]}, "ωB97M-V_chemical_potential_less_that_with_no_outer_waters_kJ_per_mol": -6.6}]}, {"species": "HF", "spin": "singlet", "most_positive_proton": {"on": "F", "ωB97M-V_charge_e": 0.511, "B3LYP-D4_bond_length_Å": 0.936}, "ωB97M-V_most_negative_donor's_charge_e": -0.51, "ωB97M-V_levels_eV": {"highest filled": -14.327, "lowest empty": 2.126}, "ωB97M-V_dipole_D": 2.17, "ωB97M-V_SMD_solvation_energy_kJ_per_mol": -17.9, "B3LYP-D4_zero_point_energy_kJ_per_mol": 23.4, "symmetry_number": 1, "searched": {"relaxations by the learned potential": 88, "constitutions ranked by DFT": 1, "forms that DFT began to relax": 1}, "its_clusters_with_outer_waters": [{"hydrogen_bonds_given_to_the_outer_waters": 1, "hydrogen_bonds_taken_from_them": 2, "ωB97M-V_charge_on_them_e": 0.17, "ωB97M-V_chemical_potential_less_that_with_no_outer_waters_kJ_per_mol": -12.1}, {"hydrogen_bonds_given_to_the_outer_waters": 1, "hydrogen_bonds_taken_from_them": 1, "ωB97M-V_charge_on_them_e": 0.16, "ωB97M-V_chemical_potential_less_that_with_no_outer_waters_kJ_per_mol": -9.1}, {"hydrogen_bonds_given_to_the_outer_waters": 1, "hydrogen_bonds_taken_from_them": 2, "ωB97M-V_charge_on_them_e": 0.17, "ωB97M-V_chemical_potential_less_that_with_no_outer_waters_kJ_per_mol": -8.6}]}, {"species": "[MoOF(OH)₂(H₂O)₂]", "spin": "doublet", "spins_tried": ["doublet"], "ωB97M-V_⟨S²⟩": 0.756, "coordination_number": 6, "shape": "distorted octahedral", "opposite_each_other": ["F and OH", "H₂O and O", "H₂O and OH"], "bonds_to_the_centre": [{"donor": "F", "B3LYP-D4_lengths_Å": [1.97], "ωB97M-V_bond_orders": [0.52]}, {"donor": "O", "B3LYP-D4_lengths_Å": [1.686], "ωB97M-V_bond_orders": [1.86]}, {"donor": "OH", "B3LYP-D4_lengths_Å": [1.93, 1.943], "ωB97M-V_bond_orders": [0.77, 0.73]}, {"donor": "H₂O", "B3LYP-D4_lengths_Å": [2.208, 2.416], "ωB97M-V_bond_orders": [0.27, 0.16]}], "ωB97M-V_charges_e": {"Mo": 1.83, "F": -0.63, "OH, on average": -0.46, "H₂O, on average": 0.14, "O": -0.58}, "ωB97M-V_spin_on_the_centre": 0.97, "most_positive_proton": {"on": "O", "ωB97M-V_charge_e": 0.444, "B3LYP-D4_bond_length_Å": 0.973}, "ωB97M-V_levels_eV": {"highest filled": -8.904, "lowest empty": 0.16}, "ωB97M-V_dipole_D": 11.26, "ωB97M-V_SMD_solvation_energy_kJ_per_mol": -158.9, "B3LYP-D4_zero_point_energy_kJ_per_mol": 211.9, "symmetry_number": 0.5, "searched": {"relaxations by the learned potential": 132, "constitutions ranked by DFT": 8, "forms that DFT began to relax": 7}, "other_forms": [{"form": "[MoOF(OH)₂(H₂O)]", "spin": "doublet", "shape": "trigonal bipyramidal", "donors": {"F": 1, "O": 1, "OH": 2, "H₂O": 1}, "free_energy_above_it_with_no_outer_waters_kJ_per_mol": {"ωB97M-V": 7.3, "PBE0-D3(BJ)": 3.2, "r²SCAN-D4": 10.3, "LC-ωPBE-D3(BJ)": 4.4}}], "B3LYP-D4_harmonic_wavenumbers_cm⁻¹": "58 99 109 135 154 181 183 214 240 248 277 284 295 344 358 381 465 507 543 577 616 670 744 975 1002 1567 1580 3721 3754 3756 3762 3794 3834", "B3LYP-D4_atoms_Å": "Mo 0.000 0.000 0.000; F 1.905 -0.480 -0.152; O -1.443 1.198 0.507; O 0.145 0.773 -1.762; O 1.240 1.939 0.733; O 0.201 -0.356 2.170; O -0.748 -1.488 -0.265; H -1.771 1.841 -0.142; H -0.617 1.278 -2.090; H 0.815 2.478 1.419; H 2.135 1.753 1.062; H 1.101 -0.419 2.534; H -0.285 0.253 2.753", "its_clusters_with_outer_waters": [{"hydrogen_bonds_given_to_the_outer_waters": 6, "hydrogen_bonds_taken_from_them": 4, "ωB97M-V_charge_on_them_e": 0.17, "B3LYP-D4_bonds_to_the_centre_Å": {"F": [1.987], "O": [1.685], "OH": [1.934, 1.981], "H₂O": [2.127, 2.416]}, "ωB97M-V_chemical_potential_less_that_with_no_outer_waters_kJ_per_mol": -16.6}], "the_first_cluster's_B3LYP-D4_atoms_Å": "Mo 0.000 0.000 0.000; F 1.277 -1.214 -0.918; O -0.626 1.718 0.763; O -0.637 0.517 -1.751; O 1.792 1.497 -0.619; O 1.248 -0.278 1.699; O -1.177 -1.082 0.530; H -0.604 2.469 0.128; H -1.428 1.118 -1.805; H 1.347 2.336 -0.879; H 2.391 1.773 0.114; H 2.257 -0.287 1.666; H 0.961 0.011 2.611; O -4.170 3.023 0.026; H -3.743 2.664 0.840; H -4.155 3.985 0.142; O 3.974 -1.111 -0.975; H 2.993 -1.133 -1.039; H 4.249 -0.431 -1.610; O 0.664 1.448 -3.917; H 0.268 1.032 -3.105; H 1.585 1.632 -3.676; O 0.170 3.722 -0.996; H -0.196 3.855 -1.904; H 0.442 4.595 -0.679; O -2.217 -0.094 3.967; H -2.524 0.632 3.370; H -2.723 0.020 4.786; O -2.787 2.113 -2.192; H -2.298 2.833 -2.640; H -3.233 2.514 -1.409; O -2.813 1.969 2.229; H -2.661 2.749 2.785; H -1.974 1.871 1.693; O 0.894 2.859 2.760; H 0.345 2.490 2.024; H 0.822 2.159 3.441; O 3.866 -0.199 1.625; H 3.886 0.783 1.604; H 4.032 -0.483 0.693; O 3.270 2.483 1.520; H 3.739 3.320 1.388; H 2.451 2.695 2.046; O 0.425 0.454 4.124; H -0.544 0.231 4.159; H 0.842 -0.022 4.858; O -0.857 3.680 -3.519; H -0.782 4.376 -4.189; H -0.276 2.934 -3.818"}], "run_times": ["a search by a learned potential (OrbMol-v2, with a cheap continuum), with single points by B3LYP-D4 in C-PCM water in PySCF, 3 runs (2 to 14 atoms): 18 to 127 s each on 8 vCPUs (AMD EPYC).", "relaxation of the likeliest forms by B3LYP-D4 in C-PCM water, in PySCF, 2 runs (13 to 14 atoms): 350 to 351 s each on 8 vCPUs (AMD EPYC).", "a search by a learned potential (OrbMol-v2, with a cheap continuum), with single points and forces by B3LYP-D4 in C-PCM water in PySCF, 2 runs (13 to 14 atoms): 148 to 196 s each on 8 vCPUs (AMD EPYC).", "relaxation of the likeliest forms by B3LYP-D4 in C-PCM water, in PySCF, 2 runs (2 to 3 atoms): 16 to 17 s each on 4 vCPUs (AMD EPYC).", "vibrations by B3LYP-D4 in C-PCM water, in PySCF, 4 runs (2 to 11 atoms): 5 to 342 s each on 4 vCPUs (AMD EPYC).", "def2-TZVPD single points in PySCF, in four functionals in SMD water, and in ωB97M-V also in C-PCM and a vacuum, 8 runs (2 to 14 atoms): 9 to 383 s each on 4 vCPUs (AMD EPYC).", "vibrations by B3LYP-D4 in C-PCM water, in PySCF, 2 runs (13 to 14 atoms): 182 to 214 s each on 16 vCPUs (AMD EPYC).", "a search of outer waters by a learned potential (OrbMol-v2, with a cheap continuum), 8 runs (38 to 50 atoms): 374 to 1,144 s each on 32 vCPUs (AMD EPYC, Intel Xeon).", "relaxation with outer waters by B3LYP-D4 in C-PCM water, in PySCF, 13 runs (38 to 50 atoms): 313 to 1,419 s each on 16 vCPUs (AMD EPYC, Intel Xeon).", "a search of outer waters by a learned potential (OrbMol-v2, with a cheap continuum), with a closed-shell stand-in for the centre, 5 runs (47 to 50 atoms): 567 to 1,229 s each on 32 vCPUs (AMD EPYC, Intel Xeon).", "def2-TZVPD single points in PySCF, in three functionals in SMD water, 5 runs (47 to 50 atoms): 936 to 1,502 s each on 16 vCPUs (AMD EPYC, Intel Xeon).", "vibrations with outer waters by B3LYP-D4 in C-PCM water, in PySCF, 10 runs (38 to 49 atoms): 856 to 1,792 s each on 32 vCPUs (AMD EPYC, Intel Xeon).", "def2-TZVPD single points in PySCF, in three functionals in SMD water, 3 runs (38 atoms): 551 to 857 s each on 8 vCPUs (AMD EPYC, Intel Xeon)."]}